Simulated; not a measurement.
{"material": "amorphous SiO₂/largely crystalline HfO₂ with an oxide layer of 75% Po and 25% Lu", "family": "dipole layers between amorphous silica and largely crystalline hafnia", "design": {"dopant": "Lu", "codopant": "Po", "share": 75}, "added_cations_1e14_per_cm2": {"Lu": 1.81, "Po": 5.44}, "method": "Learned potentials made this structure. NEP89 quenched the two films, and PET-MAD relaxed them, and then, with every mass set to 25 u, melted the middle of the stack at 5000 K, held it at 3200 K for 4.5 ps, cooled it to 1400 K in 9 ps and then to 100 K, and relaxed it. r²SCAN at 500 eV (PAW, Γ point, dipole correction) then relaxed it for up to 12 steps, towards 0.12 eV/Å. Atoms tagged 0 stayed where the potentials put them, and those tagged 2 moved as one body. The undoped stacks' and crystalline oxides' values were calculated beforehand in the DFT code, with the same PAW files. A threshold shift is the vacuum step of a blank, which is the same stack with a layer of HfO₂, less this stack's.", "check_against_measurements": "This method missed its check: for six elements, differences between mean shifts were 0.32 V off, where 0.25 was allowed and predicting no change gives 0.44. That supports a large change's direction, and not its size. The other quantities are unchecked. No measured shift was compared for Lu. No measured shift was compared for Po.", "limits": "There is no silicon channel, gate metal or fixed charge, and the layer was put at the interface by hand. The potentials have no explicit long-range electrostatics. PET-MAD's energies favour large dipoles more than r²SCAN's do, so it probably exaggerates differences between layers. The slab's free faces can set its gap. The melt's height is fixed by an assumed volume for each oxide, which the added thickness mostly repeats.", "note": "This is one small glass. Its step scatters from glass to glass by 0.6 to 1.2 V, depending on the layer, so only the mean of many is a prediction. A state's shares are as the DFT code divides it among the atoms, and another division would give other shares.", "zero_of_the_shifts": "The blank only adds HfO₂ to HfO₂, which should shift nothing, yet its vacuum step lies 0.26 ± 0.05 V from that of the stack with no layer, for an unknown cause. So the zero of these shifts is unsure by about that much, and those from the blank were mostly more negative than the measured ones.", "threshold_shift_of_all_cells_V": {"mean": -0.796, "standard_error": 0.071, "cells": 125, "mean_from_the_stack_with_no_layer": -0.527}, "r2SCAN": {"vacuum_step_hafnia_less_silica_eV": -0.412, "slab_gap_eV": 2.735, "highest_filled_state_shares": {"O": 0.95, "Si": 0.0, "Hf": 0.04, "Lu": 0.0, "Po": 0.01}, "lowest_empty_state_shares": {"O": 0.44, "Si": 0.03, "Hf": 0.0, "Lu": 0.0, "Po": 0.53}, "threshold_shift_V": -1.413, "largest_force_left_eV_per_angstrom": 0.115, "dopants": {"Lu": {"effective_coordination_number": 4.92, "oxygen_bond_angstrom": 2.166, "share_of_its_oxygens_on_Si": 0.2, "share_of_its_oxygens_on_Hf": 0.6}, "Po": {"effective_coordination_number": 3.7, "oxygen_bond_angstrom": 2.065, "share_of_its_oxygens_on_Si": 0.23, "share_of_its_oxygens_on_Hf": 0.55}}, "Si_O_Si_bridges": 45, "oxygens_on_one_Si": 6, "O_O_bonds": 0}, "structure_from_the_learned_potentials": {"cell_angstrom": [10.5, 10.5, 30.0], "elements": "O Si O O O O O O Si Si O O O Si O O O Si O O Si O O O Si Si O Si Si Si Si O O O O O O Si Si O Si O Si O O O O O Si Si O O O Si O O O Si O O Si O Si O O Si Si O O O O O Hf O O O Hf O O O O O O O O O Hf O Hf O O O O O O O Hf O O O O O Hf O Hf O O O Hf O Hf Hf Hf O O O Hf O Hf Hf O O O Hf Hf O Hf O Hf O O Hf O O O Hf O Hf Hf Hf O Hf O O Lu O O Lu O O Po O O Po Po O O O Po O O Po O O O O Po", "tags": "11000011000111110101000110110001100010001001010111000100100101010110100021211122221122221212212211122111121222221212111121122122212211111212211111111111111111111111111", "positions_angstrom": [[10.425, 6.728, 12.026], [0.853, 1.141, 9.566], [7.84, 9.416, 5.947], [8.157, 5.403, 7.736], [1.144, 0.239, 6.194], [3.814, 4.537, 5.934], [7.254, 8.794, 10.386], [6.9, 0.913, 9.973], [5.002, 1.686, 6.469], [2.759, 5.348, 6.897], [5.724, 2.92, 5.723], [4.137, 0.738, 12.284], [4.823, 9.784, 10.3], [4.554, 9.696, 11.911], [6.56, 6.815, 12.085], [4.433, 5.591, 13.103], [7.448, 3.324, 9.245], [9.853, 5.244, 11.699], [1.737, 1.59, 8.316], [0.636, 1.549, 12.926], [8.158, 5.497, 6.109], [0.932, 2.723, 5.996], [3.029, 6.828, 6.315], [9.306, 4.983, 10.169], [10.016, 8.303, 12.057], [9.995, 9.21, 8.999], [10.031, 8.72, 10.516], [1.03, 2.716, 11.871], [6.322, 9.556, 6.513], [4.019, 7.942, 6.931], [8.679, 4.283, 8.787], [5.04, 5.688, 10.349], [3.191, 9.525, 17.232], [1.177, 5.092, 6.796], [6.14, 9.698, 8.131], [0.122, 8.522, 5.951], [0.47, 4.188, 12.196], [4.744, 5.787, 8.793], [5.435, 4.437, 6.178], [9.903, 0.354, 9.049], [5.48, 5.591, 11.923], [5.652, 0.36, 5.853], [0.051, 3.935, 6.574], [8.65, 5.014, 12.799], [9.838, 3.474, 7.968], [4.753, 2.374, 10.309], [8.956, 8.503, 7.987], [10.007, 0.454, 14.932], [0.71, 0.204, 13.861], [6.148, 2.247, 9.402], [4.578, 7.365, 8.368], [5.369, 8.294, 6.099], [9.338, 4.465, 5.62], [7.054, 8.336, 11.944], [8.583, 6.984, 5.709], [2.973, 9.179, 6.84], [0.26, 2.338, 10.481], [1.333, 9.26, 6.798], [5.412, 1.902, 8.014], [2.22, 0.708, 10.48], [9.041, 8.372, 6.365], [6.036, 9.413, 12.594], [1.845, 1.586, 6.696], [8.511, 8.43, 12.671], [5.596, 4.886, 7.74], [3.49, 1.65, 11.094], [6.305, 9.913, 9.687], [3.397, 1.702, 6.286], [0.457, 9.256, 12.992], [3.217, 5.222, 8.48], [0.969, 8.95, 8.354], [6.674, 5.241, 5.479], [6.483, 7.671, 24.094], [6.546, 5.978, 20.533], [10.439, 5.932, 24.468], [1.626, 3.822, 19.316], [10.49, 7.571, 20.269], [6.625, 2.357, 20.471], [2.381, 9.428, 24.515], [5.186, 9.42, 24.464], [2.699, 4.173, 22.691], [10.48, 4.184, 22.504], [9.344, 9.379, 20.941], [2.31, 6.413, 14.696], [2.382, 5.923, 24.509], [7.955, 0.674, 22.704], [6.481, 0.672, 24.091], [7.627, 9.425, 24.521], [10.497, 4.265, 20.403], [10.486, 0.675, 22.508], [4.457, 8.718, 15.176], [10.431, 2.436, 24.458], [2.705, 0.673, 22.7], [4.059, 9.396, 20.863], [5.236, 7.665, 22.506], [7.958, 7.678, 22.71], [3.117, 2.492, 18.865], [10.241, 3.508, 16.251], [1.75, 1.014, 19.491], [5.229, 4.17, 22.498], [2.375, 2.428, 24.51], [2.109, 10.397, 14.55], [5.59, 0.733, 20.502], [2.304, 5.061, 17.025], [2.658, 5.753, 19.222], [10.488, 7.689, 22.515], [9.745, 2.393, 20.772], [7.952, 4.179, 22.698], [3.82, 5.922, 22.981], [7.622, 2.425, 24.51], [9.07, 5.928, 22.994], [1.232, 4.177, 24.088], [7.919, 6.017, 18.992], [5.235, 0.667, 22.503], [5.432, 2.346, 16.911], [5.184, 5.916, 24.46], [5.364, 7.66, 20.313], [1.229, 9.146, 20.122], [2.89, 9.75, 19.238], [4.838, 8.054, 17.028], [5.18, 2.423, 24.457], [9.63, 4.765, 18.635], [6.365, 7.466, 18.414], [1.237, 7.678, 24.098], [1.232, 0.677, 24.092], [4.024, 5.997, 20.832], [3.821, 9.424, 22.986], [7.627, 5.921, 24.519], [9.065, 2.428, 22.984], [9.183, 5.897, 20.84], [10.437, 9.436, 24.479], [3.816, 2.424, 22.98], [4.053, 2.484, 20.85], [4.163, 4.259, 18.895], [6.534, 9.504, 20.084], [0.305, 5.39, 17.029], [4.891, 6.164, 16.223], [6.477, 4.172, 24.086], [10.442, 0.469, 20.329], [9.074, 9.428, 22.998], [2.706, 7.676, 22.703], [5.557, 4.091, 20.373], [0.997, 6.77, 18.431], [5.799, 9.876, 17.2], [2.735, 8.367, 14.101], [8.076, 8.626, 16.223], [6.715, 3.754, 14.582], [7.801, 9.401, 18.225], [3.496, 8.584, 12.232], [8.068, 5.744, 16.873], [4.284, 0.538, 16.165], [1.288, 5.937, 20.733], [2.637, 2.875, 11.751], [10.279, 1.494, 16.754], [7.618, 3.254, 12.951], [4.301, 0.76, 18.969], [2.831, 1.836, 16.973], [6.864, 4.222, 18.72], [7.162, 3.328, 16.832], [10.24, 6.627, 15.543], [9.541, 0.254, 18.562], [3.591, 5.03, 15.198], [9.013, 7.714, 18.887], [6.259, 4.12, 11.795], [8.225, 1.505, 16.766], [3.776, 7.661, 18.852], [8.266, 6.938, 15.264]]}, "structure_after_r2SCAN": {"cell_angstrom": [10.5, 10.5, 30.0], "elements": "O Si O O O O O O Si Si O O O Si O O O Si O O Si O O O Si Si O Si Si Si Si O O O O O O Si Si O Si O Si O O O O O Si Si O O O Si O O O Si O O Si O Si O O Si Si O O O O O Hf O O O Hf O O O O O O O O O Hf O Hf O O O O O O O Hf O O O O O Hf O Hf O O O Hf O Hf Hf Hf O O O Hf O Hf Hf O O O Hf Hf O Hf O Hf O O Hf O O O Hf O Hf Hf Hf O Hf O O Lu O O Lu O O Po O O Po Po O O O Po O O Po O O O O Po", "tags": "11000011000111110101000110110001100010001001010111000100100101010110100021211122221122221212212211122111121222221212111121122122212211111212211111111111111111111111111", "positions_angstrom": [[10.311, 6.735, 12.03], [0.832, 1.156, 9.559], [7.84, 9.416, 5.947], [8.157, 5.403, 7.736], [1.144, 0.239, 6.194], [3.814, 4.537, 5.934], [7.066, 8.682, 10.4], [6.853, 0.873, 9.995], [5.002, 1.686, 6.469], [2.759, 5.348, 6.897], [5.724, 2.92, 5.723], [4.055, 0.702, 12.287], [4.717, 9.797, 10.274], [4.391, 9.65, 11.88], [6.406, 6.701, 12.184], [4.236, 5.381, 13.053], [7.448, 3.324, 9.245], [9.811, 5.228, 11.701], [1.737, 1.59, 8.316], [0.541, 1.575, 12.91], [8.158, 5.497, 6.109], [0.932, 2.723, 5.996], [3.029, 6.828, 6.315], [9.297, 4.984, 10.157], [9.828, 8.284, 12.037], [9.995, 9.21, 8.999], [9.896, 8.701, 10.496], [0.989, 2.726, 11.858], [6.322, 9.556, 6.513], [4.019, 7.942, 6.931], [8.679, 4.283, 8.787], [5.023, 5.652, 10.338], [2.54, 9.122, 17.209], [1.177, 5.092, 6.796], [6.14, 9.698, 8.131], [0.122, 8.522, 5.951], [0.468, 4.21, 12.181], [4.744, 5.787, 8.793], [5.435, 4.437, 6.178], [9.903, 0.354, 9.049], [5.338, 5.463, 11.939], [5.652, 0.36, 5.853], [0.051, 3.935, 6.574], [8.604, 4.928, 12.766], [9.838, 3.474, 7.968], [4.717, 2.337, 10.304], [8.956, 8.503, 7.987], [9.693, 0.449, 14.777], [0.483, 0.215, 13.826], [6.134, 2.233, 9.415], [4.578, 7.365, 8.368], [5.369, 8.294, 6.099], [9.338, 4.465, 5.62], [6.866, 8.219, 11.958], [8.583, 6.984, 5.709], [2.973, 9.179, 6.84], [0.231, 2.358, 10.459], [1.333, 9.26, 6.798], [5.412, 1.902, 8.014], [2.166, 0.698, 10.48], [9.041, 8.372, 6.365], [5.826, 9.274, 12.599], [1.845, 1.586, 6.696], [8.331, 8.365, 12.65], [5.596, 4.886, 7.74], [3.448, 1.63, 11.092], [6.219, 9.881, 9.7], [3.397, 1.702, 6.286], [0.254, 9.278, 12.934], [3.217, 5.222, 8.48], [0.969, 8.95, 8.354], [6.674, 5.241, 5.479], [5.826, 7.278, 24.064], [5.898, 5.604, 20.529], [9.782, 5.539, 24.437], [0.93, 3.516, 19.128], [9.862, 7.188, 20.268], [5.956, 1.954, 20.452], [1.724, 9.035, 24.484], [4.529, 9.027, 24.434], [2.043, 3.78, 22.66], [9.823, 3.791, 22.474], [8.686, 8.992, 20.884], [1.894, 6.301, 14.486], [1.725, 5.53, 24.478], [7.299, 0.281, 22.673], [5.825, 0.278, 24.06], [6.971, 9.032, 24.49], [9.847, 3.898, 20.353], [9.83, 0.282, 22.477], [3.993, 8.496, 15.18], [9.775, 2.043, 24.428], [2.049, 0.28, 22.669], [3.391, 9.062, 20.815], [4.58, 7.272, 22.475], [7.301, 7.285, 22.679], [2.416, 2.143, 18.864], [9.841, 3.199, 16.211], [1.097, 0.641, 19.467], [4.572, 3.777, 22.468], [1.719, 2.034, 24.479], [1.845, 10.333, 14.555], [4.899, 0.347, 20.461], [1.818, 4.886, 16.884], [2.07, 5.414, 19.231], [9.831, 7.296, 22.484], [9.118, 2.026, 20.728], [7.295, 3.786, 22.667], [3.163, 5.529, 22.951], [6.966, 2.032, 24.479], [8.413, 5.535, 22.963], [0.575, 3.784, 24.057], [7.272, 5.65, 18.981], [4.578, 0.274, 22.472], [4.842, 2.119, 16.598], [4.528, 5.523, 24.429], [4.745, 7.294, 20.314], [0.576, 8.775, 20.097], [2.22, 9.362, 19.204], [4.254, 7.748, 17.032], [4.524, 2.03, 24.426], [8.991, 4.417, 18.561], [5.751, 7.105, 18.428], [0.581, 7.285, 24.067], [0.576, 0.284, 24.062], [3.386, 5.618, 20.814], [3.164, 9.031, 22.956], [6.971, 5.528, 24.488], [8.409, 2.035, 22.954], [8.543, 5.496, 20.799], [9.781, 9.043, 24.448], [3.159, 2.031, 22.949], [3.377, 2.061, 20.798], [3.526, 3.875, 18.886], [5.878, 9.125, 20.129], [-0.214, 5.051, 17.045], [4.423, 5.888, 16.146], [5.821, 3.779, 24.056], [9.781, 0.097, 20.305], [8.417, 9.035, 22.968], [2.05, 7.283, 22.672], [4.93, 3.709, 20.356], [0.419, 6.433, 18.452], [5.246, 9.503, 17.288], [2.375, 8.263, 13.956], [7.663, 8.379, 16.264], [6.733, 3.797, 14.553], [7.222, 9.027, 18.297], [3.274, 8.585, 12.143], [7.339, 5.477, 16.844], [3.674, 0.229, 16.302], [0.664, 5.525, 20.723], [2.598, 2.855, 11.75], [9.717, 1.234, 16.722], [7.563, 3.215, 12.933], [3.666, 0.413, 18.817], [2.153, 1.554, 16.961], [6.26, 3.833, 18.728], [6.563, 3.097, 16.769], [9.66, 6.261, 15.594], [8.869, -0.015, 18.539], [3.06, 4.88, 15.112], [8.41, 7.318, 18.873], [6.199, 4.031, 11.776], [7.698, 1.331, 16.574], [3.172, 7.298, 18.85], [7.73, 6.695, 15.311]]}, "run_times": ["melt and quench of 2 cells with the learned potential PET-MAD, 64 runs (167 atoms): 2,198 to 5,566 s each on 4 vCPUs (AMD EPYC, Intel Xeon).", "r²SCAN relaxation, 126 runs (167 atoms): 464 to 2,508 s each on 16 vCPUs (AMD EPYC, Intel Xeon).", "HSE06 single point, 4 runs (167 atoms): 649 to 1,400 s each on 16 vCPUs (AMD EPYC, Intel Xeon)."]}